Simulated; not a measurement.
{"material": "amorphous SiO₂/largely crystalline HfO₂ with an oxide layer of 75% Tc and 25% Nb", "family": "dipole layers between amorphous silica and largely crystalline hafnia", "design": {"dopant": "Nb", "codopant": "Tc", "share": 75}, "added_cations_1e14_per_cm2": {"Nb": 1.81, "Tc": 5.44}, "method": "Learned potentials made this structure. NEP89 quenched the two films, and PET-MAD relaxed them, and then, with every mass set to 25 u, melted the middle of the stack at 5000 K, held it at 3200 K for 4.5 ps, cooled it to 1400 K in 9 ps and then to 100 K, and relaxed it. r²SCAN at 500 eV (PAW, Γ point, dipole correction) then relaxed it for up to 12 steps, towards 0.12 eV/Å. Atoms tagged 0 stayed where the potentials put them, and those tagged 2 moved as one body. The undoped stacks' and crystalline oxides' values were calculated beforehand in the DFT code, with the same PAW files. A threshold shift is the vacuum step of a blank, which is the same stack with a layer of HfO₂, less this stack's. In trials with Tc alone, no chain of bonds joined the silica to the hafnia in 8 of 11 cells. The shift of such a cell is that of two separate faces with the oxide between them, and not of a bonded gate stack.", "check_against_measurements": "This method missed its check: for six elements, differences between mean shifts were 0.32 V off, where 0.25 was allowed and predicting no change gives 0.44. That supports a large change's direction, and not its size. The other quantities are unchecked. No measured shift was compared for Nb. No measured shift was compared for Tc.", "limits": "There is no silicon channel, gate metal or fixed charge, and the layer was put at the interface by hand. The potentials have no explicit long-range electrostatics. PET-MAD's energies favour large dipoles more than r²SCAN's do, so it probably exaggerates differences between layers. The slab's free faces can set its gap. The melt's height is fixed by an assumed volume for each oxide, which the added thickness mostly repeats.", "note": "This is one small glass. Its step scatters from glass to glass by 0.6 to 1.2 V, depending on the layer, so only the mean of many is a prediction. A state's shares are as the DFT code divides it among the atoms, and another division would give other shares.", "zero_of_the_shifts": "The blank only adds HfO₂ to HfO₂, which should shift nothing, yet its vacuum step lies 0.26 ± 0.05 V from that of the stack with no layer, for an unknown cause. So the zero of these shifts is unsure by about that much, and those from the blank were mostly more negative than the measured ones.", "r2SCAN": {"vacuum_step_hafnia_less_silica_eV": 0.019, "slab_gap_eV": 1.293, "highest_filled_state_shares": {"O": 0.95, "Si": 0.0, "Hf": 0.05, "Tc": 0.0, "Nb": 0.0}, "lowest_empty_state_shares": {"O": 0.5, "Si": 0.0, "Hf": 0.02, "Tc": 0.48, "Nb": 0.0}, "threshold_shift_V": -1.314, "largest_force_left_eV_per_angstrom": 0.219, "dopants": {"Nb": {"effective_coordination_number": 4.68, "oxygen_bond_angstrom": 1.926, "share_of_its_oxygens_on_Si": 0.0, "share_of_its_oxygens_on_Hf": 0.82}, "Tc": {"effective_coordination_number": 3.9, "oxygen_bond_angstrom": 1.717, "share_of_its_oxygens_on_Si": 0.08, "share_of_its_oxygens_on_Hf": 0.36}}, "Si_O_Si_bridges": 47, "oxygens_on_one_Si": 2, "O_O_bonds": 0}, "structure_from_the_learned_potentials": {"cell_angstrom": [10.5, 10.5, 32.0], "elements": "O O Si O O O O Si O O O Si O O O Si O Si Si O O O O O O O Si O Si Si O O O Si O O Si O Si O Si O O O O Si O O Si O Si O O O O Si O O Si O O Si Si O O Si Si O Si Si O O O O Hf O O O O O O O O O Hf Hf O Hf Hf O O Hf O Hf O O O Hf O Hf Hf O O O O O O Hf Hf O O O Hf Hf O O Hf O Hf O O Hf O O O Hf O O O O Hf Hf O Hf O O O Hf O O O O Hf Hf O O O O Tc O O O Tc O O O O Tc O O O O Tc Nb O O O O O O O Nb Tc Tc O O O O", "tags": "1000100110000110010010110010011010101111100110011111001110000100111100112212111222122212111221121121212122212211121212112222122111122211211121211111111111111111111111111111111111", "positions_angstrom": [[6.436, 8.966, 10.046], [10.329, 9.98, 5.581], [3.38, 1.358, 6.284], [6.757, 5.049, 8.478], [0.733, 9.455, 10.101], [6.169, 8.656, 5.78], [4.841, 9.188, 7.963], [3.712, 9.217, 11.919], [6.604, 1.271, 19.221], [3.032, 5.545, 5.356], [8.821, 7.913, 5.657], [7.364, 7.682, 6.324], [7.902, 3.769, 6.509], [8.411, 7.269, 10.468], [3.587, 1.873, 10.618], [0.332, 0.782, 6.399], [10.494, 8.426, 7.689], [4.368, 2.02, 9.213], [10.331, 9.633, 8.778], [9.469, 2.91, 8.505], [9.2, 4.021, 10.797], [4.723, 3.605, 9.105], [4.918, 5.904, 10.443], [5.546, 0.878, 9.325], [10.488, 4.592, 6.801], [1.016, 7.548, 5.39], [10.301, 3.448, 9.781], [3.54, 8.05, 6.018], [9.413, 3.357, 6.944], [4.613, 6.229, 12.029], [10.337, 3.116, 12.94], [0.295, 0.471, 8.002], [0.672, 2.339, 10.587], [10.304, 8.426, 6.059], [4.526, 7.831, 12.303], [1.853, 0.997, 5.963], [0.681, 9.443, 11.721], [7.672, 7.785, 12.931], [3.82, 1.71, 12.213], [7.719, 3.621, 13.041], [0.792, 1.997, 12.181], [9.912, 2.078, 6.077], [6.963, 6.157, 6.02], [6.529, 3.882, 10.843], [0.829, 4.616, 9.274], [3.625, 4.202, 6.122], [1.872, 6.428, 7.521], [2.146, 8.982, 12.225], [7.793, 8.37, 9.416], [3.919, 9.456, 10.334], [5.748, 4.682, 9.693], [0.334, 0.428, 12.322], [3.558, 1.579, 7.891], [3.666, 2.724, 5.432], [5.706, 5.322, 12.856], [5.197, 9.779, 9.404], [4.166, 0.147, 12.606], [4.324, 0.111, 5.817], [2.386, 6.914, 6.037], [5.187, 4.408, 6.489], [7.48, 7.823, 7.923], [8.92, 7.24, 12.035], [4.714, 9.126, 6.362], [2.556, 3.998, 7.345], [10.129, 8.31, 12.216], [9.151, 4.134, 12.408], [6.225, 3.818, 12.425], [2.323, 2.116, 12.767], [6.7, 4.818, 6.866], [1.29, 4.928, 7.757], [9.317, 5.758, 12.612], [8.795, 9.639, 9.274], [6.385, 5.762, 26.58], [1.135, 8.516, 24.82], [1.096, 3.869, 21.713], [1.127, 5.788, 24.628], [2.044, 2.1, 18.086], [2.732, 9.185, 17.673], [5.732, 6.017, 18.717], [4.639, 8.517, 24.808], [4.638, 0.542, 24.623], [6.386, 0.511, 26.576], [5.74, 7.197, 22.211], [2.883, 5.763, 26.574], [9.888, 9.635, 25.117], [8.134, 1.798, 26.212], [2.592, 4.728, 22.884], [8.134, 7.047, 26.21], [1.278, 10.498, 22.283], [1.769, 1.938, 21.925], [4.927, 4.58, 20.9], [4.635, 1.8, 26.206], [4.634, 3.266, 24.817], [3.06, 1.8, 20.18], [8.848, 6.753, 18.704], [9.885, 8.2, 26.644], [9.714, 7.093, 22.559], [8.013, 10.471, 22.226], [6.383, 8.203, 26.632], [4.619, 5.658, 22.547], [4.635, 7.052, 26.201], [5.872, 2.885, 16.265], [6.383, 2.952, 26.641], [0.505, 8.285, 18.914], [1.131, 3.263, 24.817], [9.882, 5.758, 26.58], [8.141, 8.512, 24.819], [9.681, 7.782, 20.482], [9.88, 4.382, 25.11], [9.882, 2.95, 26.637], [4.67, 1.664, 21.258], [9.879, 4.323, 22.888], [8.258, 5.508, 22.49], [2.882, 4.384, 25.11], [7.526, 1.762, 21.705], [2.888, 8.202, 26.631], [4.74, 8.872, 22.161], [9.888, 0.51, 26.589], [6.194, 2.818, 20.677], [3.255, 7.256, 22.476], [2.883, 2.952, 26.637], [2.888, 9.635, 25.106], [8.141, 0.536, 24.632], [4.636, 5.787, 24.624], [0.228, 4.248, 17.625], [1.133, 1.799, 26.209], [2.89, 0.511, 26.574], [7.737, 4.343, 20.655], [4.148, 0.731, 18.634], [6.372, 9.687, 23.082], [3.977, 2.687, 17.096], [6.385, 4.384, 25.111], [8.132, 3.259, 24.817], [1.132, 7.049, 26.208], [4.793, 3.096, 18.902], [8.919, 9.508, 20.691], [8.132, 5.787, 24.628], [1.289, 6.747, 22.677], [1.129, 8.454, 21.385], [2.975, 9.784, 22.975], [1.131, 0.54, 24.628], [7.856, 6.802, 20.944], [6.392, 9.635, 25.106], [3.88, 5.105, 19.171], [6.131, 9.332, 17.999], [2.941, 6.89, 19.502], [1.906, 0.068, 20.258], [0.814, 5.758, 21.052], [3.066, 5.194, 14.485], [7.541, 10.488, 14.004], [6.445, 4.643, 23.028], [3.48, 3.577, 14.961], [2.554, 9.939, 16.084], [3.323, 4.504, 17.364], [5.974, 8.533, 15.126], [3.513, 0.914, 15.958], [7.776, 4.11, 18.041], [0.38, 2.77, 18.389], [9.925, 10.131, 22.99], [4.08, 6.261, 15.264], [2.457, 3.776, 20.117], [4.157, 9.226, 20.197], [7.471, 8.86, 14.438], [7.464, 5.775, 19.345], [3.047, 8.858, 14.903], [7.131, 5.347, 15.613], [9.802, 1.708, 17.683], [6.375, 9.733, 20.759], [8.691, 8.531, 15.541], [5.064, 2.687, 12.705], [1.491, 5.528, 14.922], [2.154, 8.585, 19.568], [7.36, 3.859, 16.35], [5.612, 10.296, 19.247], [10.416, 2.913, 20.07], [3.213, 5.559, 12.652], [8.633, 3.08, 15.605], [0.946, 10.307, 15.81]]}, "structure_after_r2SCAN": {"cell_angstrom": [10.5, 10.5, 32.0], "elements": "O O Si O O O O Si O O O Si O O O Si O Si Si O O O O O O O Si O Si Si O O O Si O O Si O Si O Si O O O O Si O O Si O Si O O O O Si O O Si O O Si Si O O Si Si O Si Si O O O O Hf O O O O O O O O O Hf Hf O Hf Hf O O Hf O Hf O O O Hf O Hf Hf O O O O O O Hf Hf O O O Hf Hf O O Hf O Hf O O Hf O O O Hf O O O O Hf Hf O Hf O O O Hf O O O O Hf Hf O O O O Tc O O O Tc O O O O Tc O O O O Tc Nb O O O O O O O Nb Tc Tc O O O O", "tags": "1000100110000110010010110010011010101111100110011111001110000100111100112212111222122212111221121121212122212211121212112222122111122211211121211111111111111111111111111111111111", "positions_angstrom": [[6.434, 8.992, 10.035], [10.329, 9.98, 5.581], [3.38, 1.358, 6.284], [6.757, 5.049, 8.478], [0.728, 9.456, 10.103], [6.169, 8.656, 5.78], [4.841, 9.188, 7.963], [3.726, 9.302, 11.898], [6.764, 2.596, 19.269], [3.032, 5.545, 5.356], [8.821, 7.913, 5.657], [7.364, 7.682, 6.324], [7.902, 3.769, 6.509], [8.422, 7.3, 10.45], [3.559, 1.923, 10.614], [0.332, 0.782, 6.399], [10.494, 8.426, 7.689], [4.354, 2.031, 9.218], [10.331, 9.633, 8.778], [9.469, 2.91, 8.505], [9.167, 4.031, 10.799], [4.723, 3.605, 9.105], [4.941, 5.979, 10.372], [5.542, 0.902, 9.326], [10.488, 4.592, 6.801], [1.016, 7.548, 5.39], [10.278, 3.466, 9.791], [3.54, 8.05, 6.018], [9.413, 3.357, 6.944], [4.628, 6.352, 11.942], [10.28, 3.128, 12.941], [0.295, 0.471, 8.002], [0.65, 2.366, 10.6], [10.304, 8.426, 6.059], [4.606, 7.948, 12.243], [1.853, 0.997, 5.963], [0.697, 9.458, 11.727], [7.67, 7.877, 12.894], [3.786, 1.786, 12.213], [7.659, 3.681, 13.057], [0.759, 2.023, 12.194], [9.912, 2.078, 6.077], [6.963, 6.157, 6.02], [6.486, 3.934, 10.866], [0.813, 4.628, 9.271], [3.625, 4.202, 6.122], [1.872, 6.428, 7.521], [2.174, 9.011, 12.225], [7.79, 8.393, 9.407], [3.898, 9.517, 10.304], [5.735, 4.702, 9.682], [0.342, 0.442, 12.317], [3.558, 1.579, 7.891], [3.666, 2.724, 5.432], [5.637, 5.416, 12.828], [5.196, 9.804, 9.395], [4.178, 0.231, 12.56], [4.324, 0.111, 5.817], [2.386, 6.914, 6.037], [5.187, 4.408, 6.489], [7.48, 7.823, 7.923], [8.916, 7.279, 12.023], [4.714, 9.126, 6.362], [2.556, 3.998, 7.345], [10.153, 8.314, 12.216], [9.098, 4.156, 12.413], [6.168, 3.898, 12.447], [2.292, 2.178, 12.775], [6.7, 4.818, 6.866], [1.29, 4.928, 7.757], [9.248, 5.787, 12.585], [8.788, 9.661, 9.247], [6.568, 7.103, 26.659], [1.318, 9.857, 24.898], [1.294, 5.246, 21.738], [1.31, 7.129, 24.707], [2.151, 3.416, 18.149], [2.853, 10.496, 17.793], [5.925, 7.352, 18.753], [4.822, 9.858, 24.886], [4.82, 1.883, 24.701], [6.568, 1.852, 26.654], [5.872, 8.546, 22.181], [3.066, 7.104, 26.652], [10.071, 10.976, 25.196], [8.316, 3.14, 26.291], [2.748, 6.085, 22.933], [8.317, 8.388, 26.288], [1.43, 11.836, 22.388], [1.864, 3.281, 21.972], [5.095, 5.913, 20.977], [4.818, 3.141, 26.285], [4.817, 4.607, 24.896], [3.151, 3.084, 20.268], [9.07, 8.0, 18.791], [10.068, 9.541, 26.723], [9.883, 8.409, 22.658], [8.191, 11.787, 22.326], [6.566, 9.544, 26.71], [4.793, 7.012, 22.62], [4.818, 8.393, 26.28], [6.001, 4.158, 16.21], [6.566, 4.294, 26.72], [0.69, 9.562, 19.021], [1.314, 4.604, 24.895], [10.065, 7.099, 26.659], [8.324, 9.853, 24.898], [9.857, 9.066, 20.58], [10.063, 5.723, 25.188], [10.064, 4.292, 26.716], [4.813, 2.942, 21.258], [10.075, 5.651, 22.943], [8.449, 6.821, 22.577], [3.064, 5.725, 25.188], [7.673, 3.06, 21.762], [3.071, 9.543, 26.709], [4.901, 10.234, 22.246], [10.071, 1.851, 26.667], [6.346, 4.145, 20.754], [3.418, 8.622, 22.609], [3.065, 4.293, 26.715], [3.071, 10.976, 25.184], [8.323, 1.878, 24.71], [4.819, 7.128, 24.703], [0.398, 5.525, 17.436], [1.316, 3.14, 26.287], [3.072, 1.852, 26.652], [7.905, 5.626, 20.666], [4.273, 2.132, 18.678], [6.556, 10.996, 23.153], [4.191, 3.91, 17.246], [6.568, 5.725, 25.19], [8.314, 4.6, 24.896], [1.315, 8.39, 26.287], [5.129, 4.471, 18.929], [9.071, 10.788, 20.798], [8.315, 7.128, 24.706], [1.473, 8.084, 22.793], [1.293, 9.789, 21.506], [3.142, 11.155, 23.045], [1.313, 1.882, 24.706], [8.033, 8.095, 21.024], [6.574, 10.976, 25.185], [4.109, 6.425, 19.203], [6.202, 10.69, 18.082], [3.162, 8.196, 19.609], [1.99, 1.386, 20.337], [0.98, 7.136, 21.118], [2.646, 5.833, 14.244], [7.528, 10.733, 13.237], [6.62, 5.997, 23.091], [3.26, 4.481, 15.095], [2.627, 11.268, 16.233], [3.558, 5.734, 17.41], [5.893, 9.196, 14.792], [3.763, 2.09, 16.053], [7.906, 5.476, 17.938], [0.491, 4.116, 18.331], [10.089, 11.461, 23.081], [3.288, 7.204, 14.924], [2.689, 5.088, 20.187], [4.263, 10.617, 20.282], [7.415, 9.286, 14.086], [7.646, 7.084, 19.416], [2.857, 10.147, 15.012], [7.152, 6.627, 15.503], [9.874, 3.033, 17.727], [6.52, 11.026, 20.799], [8.609, 9.271, 15.256], [4.988, 2.792, 12.731], [0.983, 5.872, 14.368], [2.316, 9.875, 19.721], [7.456, 5.175, 16.281], [5.735, 11.661, 19.347], [10.6, 4.398, 20.003], [3.13, 5.811, 12.444], [8.722, 4.405, 15.502], [1.071, 11.876, 16.094]]}, "run_times": ["melt and quench of 2 cells with the learned potential PET-MAD, 64 runs (178 atoms): 2,289 to 5,426 s each on 4 vCPUs (AMD EPYC, Intel Xeon).", "r²SCAN relaxation, 127 runs (178 atoms): 216 to 880 s each on 16 vCPUs (AMD EPYC, Intel Xeon).", "HSE06 single point, 4 runs (178 atoms): 954 to 1,669 s each on 16 vCPUs (AMD EPYC, Intel Xeon)."]}